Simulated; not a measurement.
{"series": "On the fivefold site of the (01-12) face of a trifluoride of corner-sharing octahedra, a metal atom takes 1 HCOO in exchange for the surface's halide", "what_changes": "the compound", "about": "These values are gathered from the members' own records, and the series may have further members that aren't given here. A pair of members is compared in the methods that have both. The methods disagree on it if two put it in opposite orders, each by more than any stated margin, and it's otherwise too close to tell if one is within that margin. Signs are counted likewise. A percentage is null where the mean size is within the margin. Agreement between methods doesn't show that they're right.", "quantities": [{"quantity": "the energy to take up the last ligand from its acid, in eV", "methods_and_checks": ["A model of a step in thermal atomic layer etching. Materials and reagents are varied systematically, so this pair needn't be a known or workable etch. Each value is the energy of its equation's right side less the left, so a large positive one is a very unfavourable step. What isn't in square brackets is a gas. Each gas is the one written molecule, though some would condense or form dimers, as those of Al and Ga do strongly. Plane-wave PAW DFT, with no zero-point terms. Learned potentials proposed the structures, r²SCAN+rVV10 converged them, and any other method is a single point on those. RPBE has no dispersion term, so can put a state that dispersion binds, as it does a large adsorbed molecule, far too high. This sort missed our check against the temperatures at which chlorosilanes and TiCl₄ begin to etch fluoride powders, which tests only an order. Over 17 cases, the energy of an atom's whole removal from one flat face in r²SCAN+rVV10 put 28 of 38 like pairs (74%) in the measured order, where the mark was 75% and chance gives 50%. Those cases rest on seven slabs, and no other ligand or sort of surface was tested. With two or more ligands on the atom, one search alone can miss a far lower form. "], "members": [{"member": "AlF₃", "note": "[surface] + HCOOH → [Al with 1 HCOO] + HF.", "r²SCAN+rVV10": -1.12, "HSE06-D3(BJ)": -1.06, "rev-vdW-DF2": -0.97, "RPBE": -0.48, "ωB97M-V": -1.13}, {"member": "GaF₃", "note": "[surface] + HCOOH → [Ga with 1 HCOO] + HF.", "r²SCAN+rVV10": -1.15, "HSE06-D3(BJ)": -1.06, "rev-vdW-DF2": -0.96, "RPBE": -0.45, "ωB97M-V": -1.15}], "agreement": {"margin": 0.03, "all methods but RPBE": {"on_each_member's_sign": {"agree": 2, "disagree": 0}, "on_each_pair's_order": {"agree": 0, "disagree": 0, "too_close_to_tell": 1}}, "all methods": {"on_each_member's_sign": {"agree": 2, "disagree": 0}, "on_each_pair's_order": {"agree": 0, "disagree": 0, "too_close_to_tell": 1}}, "HSE06-D3(BJ) against r²SCAN+rVV10": {"on_each_member's_sign": {"agree": 2, "disagree": 0}, "on_each_pair's_order": {"agree": 0, "disagree": 0, "too_close_to_tell": 1}, "mean_difference": 0.075, "mean_absolute_difference_as_percent_of_the_mean_size": 6.6, "mean_absolute_difference_in_changes_between_members_as_percent_of_their_mean_size": null}, "rev-vdW-DF2 against r²SCAN+rVV10": {"on_each_member's_sign": {"agree": 2, "disagree": 0}, "on_each_pair's_order": {"agree": 0, "disagree": 0, "too_close_to_tell": 1}, "mean_difference": 0.17, "mean_absolute_difference_as_percent_of_the_mean_size": 15.0, "mean_absolute_difference_in_changes_between_members_as_percent_of_their_mean_size": null}, "ωB97M-V against r²SCAN+rVV10": {"on_each_member's_sign": {"agree": 2, "disagree": 0}, "on_each_pair's_order": {"agree": 0, "disagree": 0, "too_close_to_tell": 1}, "mean_difference": -0.005, "mean_absolute_difference_as_percent_of_the_mean_size": 0.4, "mean_absolute_difference_in_changes_between_members_as_percent_of_their_mean_size": null}, "RPBE against r²SCAN+rVV10": {"on_each_member's_sign": {"agree": 2, "disagree": 0}, "on_each_pair's_order": {"agree": 0, "disagree": 0, "too_close_to_tell": 1}, "mean_difference": 0.67, "mean_absolute_difference_as_percent_of_the_mean_size": 59.0, "mean_absolute_difference_in_changes_between_members_as_percent_of_their_mean_size": null}}}, {"quantity": "the energy for the atom to leave with its ligands, in eV", "methods_and_checks": ["A model of a step in thermal atomic layer etching. Materials and reagents are varied systematically, so this pair needn't be a known or workable etch. Each value is the energy of its equation's right side less the left, so a large positive one is a very unfavourable step. What isn't in square brackets is a gas. Each gas is the one written molecule, though some would condense or form dimers, as those of Al and Ga do strongly. Plane-wave PAW DFT, with no zero-point terms. Learned potentials proposed the structures, r²SCAN+rVV10 converged them, and any other method is a single point on those. RPBE has no dispersion term, so can put a state that dispersion binds, as it does a large adsorbed molecule, far too high. This sort missed our check against the temperatures at which chlorosilanes and TiCl₄ begin to etch fluoride powders, which tests only an order. Over 17 cases, the energy of an atom's whole removal from one flat face in r²SCAN+rVV10 put 28 of 38 like pairs (74%) in the measured order, where the mark was 75% and chance gives 50%. Those cases rest on seven slabs, and no other ligand or sort of surface was tested. With two or more ligands on the atom, one search alone can miss a far lower form. "], "members": [{"member": "AlF₃", "note": "[Al with 1 HCOO] → [vacancy] + AlF₂(HCOO). In r²SCAN+rVV10 the vacancy can heal by 0.7 eV.", "r²SCAN+rVV10": 6.46, "HSE06-D3(BJ)": 5.94, "rev-vdW-DF2": 5.47, "RPBE": 3.55, "ωB97M-V": 6.26}, {"member": "GaF₃", "note": "[Ga with 1 HCOO] → [vacancy] + GaF₂(HCOO). In r²SCAN+rVV10 the vacancy can heal by 1.1 eV.", "r²SCAN+rVV10": 5.43, "HSE06-D3(BJ)": 4.85, "rev-vdW-DF2": 4.31, "RPBE": 2.47, "ωB97M-V": 5.25}], "agreement": {"margin": 0.03, "all methods but RPBE": {"on_each_member's_sign": {"agree": 2, "disagree": 0}, "on_each_pair's_order": {"agree": 1, "disagree": 0}}, "all methods": {"on_each_member's_sign": {"agree": 2, "disagree": 0}, "on_each_pair's_order": {"agree": 1, "disagree": 0}}, "HSE06-D3(BJ) against r²SCAN+rVV10": {"on_each_member's_sign": {"agree": 2, "disagree": 0}, "on_each_pair's_order": {"agree": 1, "disagree": 0}, "mean_difference": -0.55, "mean_absolute_difference_as_percent_of_the_mean_size": 9.3, "mean_absolute_difference_in_changes_between_members_as_percent_of_their_mean_size": 5.8}, "rev-vdW-DF2 against r²SCAN+rVV10": {"on_each_member's_sign": {"agree": 2, "disagree": 0}, "on_each_pair's_order": {"agree": 1, "disagree": 0}, "mean_difference": -1.06, "mean_absolute_difference_as_percent_of_the_mean_size": 17.7, "mean_absolute_difference_in_changes_between_members_as_percent_of_their_mean_size": 12.6}, "ωB97M-V against r²SCAN+rVV10": {"on_each_member's_sign": {"agree": 2, "disagree": 0}, "on_each_pair's_order": {"agree": 1, "disagree": 0}, "mean_difference": -0.19, "mean_absolute_difference_as_percent_of_the_mean_size": 3.2, "mean_absolute_difference_in_changes_between_members_as_percent_of_their_mean_size": 1.9}, "RPBE against r²SCAN+rVV10": {"on_each_member's_sign": {"agree": 2, "disagree": 0}, "on_each_pair's_order": {"agree": 1, "disagree": 0}, "mean_difference": -2.93, "mean_absolute_difference_as_percent_of_the_mean_size": 49.4, "mean_absolute_difference_in_changes_between_members_as_percent_of_their_mean_size": 4.9}}}, {"quantity": "the energy of the whole removal from this site, in eV", "methods_and_checks": ["A model of a step in thermal atomic layer etching. Materials and reagents are varied systematically, so this pair needn't be a known or workable etch. Each value is the energy of its equation's right side less the left, so a large positive one is a very unfavourable step. What isn't in square brackets is a gas. Each gas is the one written molecule, though some would condense or form dimers, as those of Al and Ga do strongly. Plane-wave PAW DFT, with no zero-point terms. Learned potentials proposed the structures, r²SCAN+rVV10 converged them, and any other method is a single point on those. RPBE has no dispersion term, so can put a state that dispersion binds, as it does a large adsorbed molecule, far too high. This sort missed our check against the temperatures at which chlorosilanes and TiCl₄ begin to etch fluoride powders, which tests only an order. Over 17 cases, the energy of an atom's whole removal from one flat face in r²SCAN+rVV10 put 28 of 38 like pairs (74%) in the measured order, where the mark was 75% and chance gives 50%. Those cases rest on seven slabs, and no other ligand or sort of surface was tested. With two or more ligands on the atom, one search alone can miss a far lower form. "], "members": [{"member": "AlF₃", "note": "[surface] + HCOOH → [vacancy] + AlF₂(HCOO) + HF. In r²SCAN+rVV10 the vacancy can heal by 0.7 eV.", "r²SCAN+rVV10": 5.34, "HSE06-D3(BJ)": 4.89, "rev-vdW-DF2": 4.5, "RPBE": 3.07, "ωB97M-V": 5.13}, {"member": "GaF₃", "note": "[surface] + HCOOH → [vacancy] + GaF₂(HCOO) + HF. In r²SCAN+rVV10 the vacancy can heal by 1.1 eV.", "r²SCAN+rVV10": 4.29, "HSE06-D3(BJ)": 3.8, "rev-vdW-DF2": 3.35, "RPBE": 2.02, "ωB97M-V": 4.1}], "agreement": {"margin": 0.03, "all methods but RPBE": {"on_each_member's_sign": {"agree": 2, "disagree": 0}, "on_each_pair's_order": {"agree": 1, "disagree": 0}}, "all methods": {"on_each_member's_sign": {"agree": 2, "disagree": 0}, "on_each_pair's_order": {"agree": 1, "disagree": 0}}, "HSE06-D3(BJ) against r²SCAN+rVV10": {"on_each_member's_sign": {"agree": 2, "disagree": 0}, "on_each_pair's_order": {"agree": 1, "disagree": 0}, "mean_difference": -0.47, "mean_absolute_difference_as_percent_of_the_mean_size": 9.8, "mean_absolute_difference_in_changes_between_members_as_percent_of_their_mean_size": 3.8}, "rev-vdW-DF2 against r²SCAN+rVV10": {"on_each_member's_sign": {"agree": 2, "disagree": 0}, "on_each_pair's_order": {"agree": 1, "disagree": 0}, "mean_difference": -0.89, "mean_absolute_difference_as_percent_of_the_mean_size": 18.5, "mean_absolute_difference_in_changes_between_members_as_percent_of_their_mean_size": 9.5}, "ωB97M-V against r²SCAN+rVV10": {"on_each_member's_sign": {"agree": 2, "disagree": 0}, "on_each_pair's_order": {"agree": 1, "disagree": 0}, "mean_difference": -0.2, "mean_absolute_difference_as_percent_of_the_mean_size": 4.2, "mean_absolute_difference_in_changes_between_members_as_percent_of_their_mean_size": 1.9}, "RPBE against r²SCAN+rVV10": {"on_each_member's_sign": {"agree": 2, "disagree": 0}, "on_each_pair's_order": {"agree": 1, "disagree": 0}, "mean_difference": -2.27, "mean_absolute_difference_as_percent_of_the_mean_size": 47.1, "mean_absolute_difference_in_changes_between_members_as_percent_of_their_mean_size": 0.0}}}, {"quantity": "the energy of the whole removal from the bulk crystal, in eV", "methods_and_checks": ["A model of a step in thermal atomic layer etching. Materials and reagents are varied systematically, so this pair needn't be a known or workable etch. Each value is the energy of its equation's right side less the left, so a large positive one is a very unfavourable step. What isn't in square brackets is a gas. Each gas is the one written molecule, though some would condense or form dimers, as those of Al and Ga do strongly. Plane-wave PAW DFT, with no zero-point terms. Learned potentials proposed the structures, r²SCAN+rVV10 converged them, and any other method is a single point on those. RPBE has no dispersion term, so can put a state that dispersion binds, as it does a large adsorbed molecule, far too high. This sort missed our check against the temperatures at which chlorosilanes and TiCl₄ begin to etch fluoride powders, which tests only an order. Over 17 cases, the energy of an atom's whole removal from one flat face in r²SCAN+rVV10 put 28 of 38 like pairs (74%) in the measured order, where the mark was 75% and chance gives 50%. Those cases rest on seven slabs, and no other ligand or sort of surface was tested. With two or more ligands on the atom, one search alone can miss a far lower form. "], "members": [{"member": "AlF₃", "note": "[Al's share of the crystal] + HCOOH → AlF₂(HCOO) + HF.", "r²SCAN+rVV10": 3.08, "HSE06-D3(BJ)": 2.79, "rev-vdW-DF2": 2.57, "RPBE": 1.64, "ωB97M-V": 2.92}, {"member": "GaF₃", "note": "[Ga's share of the crystal] + HCOOH → GaF₂(HCOO) + HF.", "r²SCAN+rVV10": 2.46, "HSE06-D3(BJ)": 2.1, "rev-vdW-DF2": 1.83, "RPBE": 0.88, "ωB97M-V": 2.31}], "agreement": {"margin": 0.03, "all methods but RPBE": {"on_each_member's_sign": {"agree": 2, "disagree": 0}, "on_each_pair's_order": {"agree": 1, "disagree": 0}}, "all methods": {"on_each_member's_sign": {"agree": 2, "disagree": 0}, "on_each_pair's_order": {"agree": 1, "disagree": 0}}, "HSE06-D3(BJ) against r²SCAN+rVV10": {"on_each_member's_sign": {"agree": 2, "disagree": 0}, "on_each_pair's_order": {"agree": 1, "disagree": 0}, "mean_difference": -0.325, "mean_absolute_difference_as_percent_of_the_mean_size": 11.7, "mean_absolute_difference_in_changes_between_members_as_percent_of_their_mean_size": 11.3}, "rev-vdW-DF2 against r²SCAN+rVV10": {"on_each_member's_sign": {"agree": 2, "disagree": 0}, "on_each_pair's_order": {"agree": 1, "disagree": 0}, "mean_difference": -0.57, "mean_absolute_difference_as_percent_of_the_mean_size": 20.6, "mean_absolute_difference_in_changes_between_members_as_percent_of_their_mean_size": 19.4}, "ωB97M-V against r²SCAN+rVV10": {"on_each_member's_sign": {"agree": 2, "disagree": 0}, "on_each_pair's_order": {"agree": 1, "disagree": 0}, "mean_difference": -0.155, "mean_absolute_difference_as_percent_of_the_mean_size": 5.6, "mean_absolute_difference_in_changes_between_members_as_percent_of_their_mean_size": 1.6}, "RPBE against r²SCAN+rVV10": {"on_each_member's_sign": {"agree": 2, "disagree": 0}, "on_each_pair's_order": {"agree": 1, "disagree": 0}, "mean_difference": -1.51, "mean_absolute_difference_as_percent_of_the_mean_size": 54.5, "mean_absolute_difference_in_changes_between_members_as_percent_of_their_mean_size": 22.6}}}]}